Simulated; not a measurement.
{"formula": "Co2TiSi", "space_group": "Fm-3m", "property": "surface energy and work function", "of": {"face": "(1 0 0)", "termination": "half a plane of Co, with TiSi at 1.43 Å beneath it as cut"}, "method": {"name": "r²SCAN on a slab", "program": "dft", "known_error": "In our r²SCAN tests on four faces of Fe and Ni, work functions were 0.25 to 1.0 eV too low, and Fe's mean surface energy matched measurement; other magnets' are untested."}, "notes": ["The slab was started in the crystal's magnetic order, and no other was tried at the face.", "The surface stress is rough: in our test on one face of a metal, it went from 0.8 to 1.9 N/m with the mesh and the thickness.", "The moments are sizes, for each element's outermost atoms, however deep those lie. Each is within a sphere whose radius is about 0.4 of its atom's shortest bond, so a change in that bond at the face changes the value by that alone.", "The cut leaves half of one plane on each side, and a face that ends in a whole plane can have very different values.", "The cut breaks 24.5 Co–Co (2.86 Å), 24.5 Co–Si (2.47 Å), 24.5 Co–Ti (2.47 Å) and 12.3 Ti–Si (2.86 Å) bonds per nm², for the two new faces together.", "The slab is bare and stoichiometric. A learned potential (PET-OMat) chose its cut and starting positions, from which r²SCAN relaxed it. A reconstruction may have been missed, and no other thickness was tried.", "The remaining notes are on the crystal's structure and ground state.", "r²SCAN can give a metal moments that are too large, or that the real one lacks, and can choose the wrong order."], "structure": {"cell": {"a": 5.714}, "sites": [["Co", "8c", 0.25, 0.25, 0.25], ["Ti", "4a", 0, 0, 0], ["Si", "4b", 0.5, 0.5, 0.5]], "relaxed_in": "r²SCAN", "starting_structure": "a calculated one from the Materials Project", "slab": {"atoms": 32, "thickness_A": 11.4, "surface_cell": {"a": 5.71, "b": 5.71, "gamma": 90.0}}}, "values": {"surface_energy_J_per_m2": 2.95, "work_function_eV": 4.0, "tensile_surface_stress_averaged_over_directions_N_per_m": 3.6, "outer_atoms_move_out_from_slab_middle_A": {"Co": -0.2}, "moment_within_spheres_of_topmost_atoms_μB": {"Co": 1.1}, "their_moment_within_spheres_in_the_crystal_μB": {"Co": 1.17}}, "ground_state": {"method": "r²SCAN", "program": "dft", "energy_above_hull_meV_per_atom": 0, "magnetic_order": "ferromagnetic"}, "notes_on_the_results": {"notes": ["Another cut of this face gives 2.84 J/m², as the mean of its two sides."]}, "run_times": {"this_property": ["The learned potential PET-OMat, first guess at the structure, which DFT may not use (4 atoms): 7 s on 4 vCPUs (Intel Xeon).", "The learned potential PET-OMat, screening and relaxations of candidate slabs, 3 runs (at most 96 atoms): from 22 s (1 face) to 53 s (7 faces) on 16 vCPUs, summing to 1.7 min.", "r²SCAN relaxation in a fixed cell (24 atoms, 63 k-points, spin-polarised, cell with vacuum, 5 steps): 85 s on 4 vCPUs (AMD EPYC 9R45).", "r²SCAN relaxation in a fixed cell, 4 runs (spin-polarised, cell with vacuum): from 18 s (16 atoms, 81 k-points, 4 steps) to 2.0 min (32 atoms, 54 k-points, 6 steps) on 16 vCPUs (AMD EPYC), summing to 3.9 min.", "r²SCAN single point, 4 runs (spin-polarised): from 58 s (4 atoms, 4,508 k-points) to 3.4 min (4 atoms, 4,620 k-points) on 4 vCPUs, summing to 8.7 min.", "r²SCAN single point, 6 runs (spin-polarised): from 28 s (8 atoms, 2,300 k-points) to 99 s (32 atoms, 112 k-points, cell with vacuum) on 16 vCPUs (AMD EPYC), summing to 5.7 min.", "Together these used 3.7 vCPU-hours.", "These runs were for 5 cuts of its faces together."]}}